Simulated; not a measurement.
{"formula": "Ag2SnSeS2", "space_group": "Cmc2_1", "property": "point defect", "of": {"defect": "Al on Sn's site"}, "method": {"name": "HSE06 supercell at one k-point, with the atoms held where r²SCAN+rVV10 left them after a search in PBEsol, and corrected for its size", "program": "VASP 6.6.1, with our DFT code for the band gap and the permittivities, and pydefect 0.10.1 for the correction"}, "notes": ["VASP then ran HSE06 on three of the defect's structures and on the perfect cell, with the atoms held. Those are the states that were stable in r²SCAN or might become so, and the hybrid hasn't tested any other charge. The valence-band top is the perfect cell's highest level, moved by r²SCAN's step from its k-point to the true top, and the gap of 1.0 eV is HSE06's by our DFT code. These values leave out spin–orbit coupling, which hardly changes the ground state's gap.", "Only the nearest neighbours are listed, so longer bonds may be left out.", "A shallow level's depth isn't the hybrid's own, since the model takes its mass and permittivity from the study in r²SCAN.", "The remaining notes are on the crystal's structure and ground state.", "r²SCAN+rVV10 puts Cu's and Ag's filled d levels too high, so such a compound's gap is typically 0.6 to 1.1 eV too narrow, and can close."], "caution": "Some of these results are doubtful; see the notes after them.", "structure": {"cell": {"a": 12.276, "b": 7.176, "c": 6.844}, "sites": [["Ag", "8b", 0.174, 0.1447, 0], ["Sn", "4a", 0, 0.3287, 0.4623], ["Se", "4a", 0, 0.3275, 0.8449], ["S", "8b", 0.164, 0.1797, 0.3644]], "relaxed_in": "r²SCAN+rVV10", "starting_structure": "a calculated one from the Alexandria database"}, "values": {"host_band_gap_eV": 1.04, "stable_charges": [0, -1], "transition_levels": [{"charges": "0/-1", "above_valence_band_eV": 0.07, "below_conduction_band_eV": 0.97, "kind": "shallow acceptor"}]}, "ground_state": {"method": "r²SCAN+rVV10", "program": "our DFT code", "energy_above_hull_meV_per_atom": 40, "magnetic_order": "none"}, "repeats": [{"of": "the study of a defect in HSE06", "report": ["Our DFT code repeated one HSE06 run for each charge that counts, on the structure that was picked from VASP's runs, with its own PAW files. Counting from the valence-band top, it has (0/−1) shallow, about 0.072 eV from the valence-band top by a hydrogen-like model (shallow, about 0.072 eV from the valence-band top by a hydrogen-like model). VASP's values are in brackets. Any hydrogen-like estimate comes from our DFT code's own mass. The gap, the step from the supercell's k-point to the true valence-band top and the permittivity weren't repeated. Our DFT code's orbitals weren't examined, so VASP's runs decide which states count. A shallow level is a hydrogen-like estimate, and the search for a deeper state wasn't repeated.", "VASP finds no donor level, and the states that our DFT code repeated give none.", "The repeat doesn't remove any doubt that the notes give."], "run_times": {"this_calculation": ["Our DFT code, HSE06 single point, 3 runs (48 atoms, 1 k-point): from 41 s to 98 s (both of those: charged cell) on 16 vCPUs, summing to 3.8 min.", "pydefect, finite-size charge corrections, 2 runs: 2 s each on 4 vCPUs (AMD EPYC).", "Our DFT code, r²SCAN+rVV10 single point with band energies (12 atoms, 64 k-points, bands at 26 k-points): 50 s on 4 vCPUs (Intel Xeon).", "Together these used 64 vCPU-minutes."]}}], "notes_on_the_results": {"notes": ["Charges from +1 to −1 were calculated, in a supercell of 48 atoms whose images lie 9.9 Å apart. There, at one mean-value k-point, away from Γ, VASP relaxed ten defect structures with PBEsol, and then, with r²SCAN+rVV10, the best at each charge that the defect held. A relaxation stops, often at its first step in the second functional, once it is predicted to gain under 4 meV more in the first or 8 meV in the second, and that gain is counted. One that runs out of steps may have up to 50 meV left. The size correction (after Kumagai and Oba) uses a static permittivity of 9.7 to 12.4 by axis, from our DFT code's perturbation theory with r²SCAN. That functional gives this crystal a direct gap of only 0.46 eV, so the permittivity is a rough one, from a coarse k-mesh that avoids the points of high symmetry.", "As the Fermi level rises through the gap, the defect's charge goes from 0 to −1. (0/−1) is shallow: no deeper state of its hole was found, and a hydrogen-like model with a calculated band mass of 0.6 free-electron masses binds it by roughly 0.072 eV. No positive state was found to be stable in the gap (though the crossing (+1/−1) lies only 0.05 eV inside the valence band).", "Counting from the valence-band top, the study from r²SCAN+rVV10's energies, in the same gap, has (0/−1) shallow, about 0.072 eV from the valence-band top by a hydrogen-like model.", "At a charge of −1, it has 2 S at 2.20 Å and 2 Se at 2.44 to 2.49 Å, where Sn had 2 S at 2.38 Å and 2 Se at 2.61 Å.", "In HSE06 some of the charge is in a band at a charge of 0, so that state is left out.", "At a charge of −1 at least one starting structure didn't settle, or rearranged the whole cell, and is left out.", "These further numbers aren't settled. A state at a charge of 0 isn't counted, since some of the charge is in a band. If it is counted, then by HSE06's own states, at +1, 0 and −1, (0/−1) lies 0.11 eV above the valence-band top. The energy of so spread a hole depends on the cell. At its one k-point, the perfect crystal's highest filled level lies 0.12 eV below the valence-band top, and the hole gains up to 0.11 eV by exchange with itself."], "on_the_method": {"known_error": "Only two deep acceptors' levels were checked, which were 0.06 and 0.13 eV deeper than measured."}}, "run_times": {"this_property": ["Our DFT code, r²SCAN single point, 2 runs (12 atoms): 15 s (36 k-points) and 34 s (128 k-points) on 4 vCPUs (AMD EPYC).", "Our DFT code, r²SCAN single point with band energies (12 atoms, 96 k-points, bands at 92 k-points): 16 s on 16 vCPUs (AMD EPYC).", "Our DFT code, r²SCAN single point with band energies (12 atoms, 96 k-points, bands at 4 k-points): 20 s on 4 vCPUs (AMD EPYC).", "Our DFT code, HSE06 single point with band energies (12 atoms, 64 k-points, bands at 1 k-point): 2.4 min on 16 vCPUs (Intel Xeon).", "Our DFT code, r²SCAN single point with band energies (12 atoms, 64 k-points, bands at 4 k-points): 34 s on 4 vCPUs (Intel Xeon).", "Our DFT code, r²SCAN DFPT permittivity and Born charges with their ground state (12 atoms, 36 k-points): 4.0 min on 16 vCPUs (Intel Xeon).", "Our DFT code, r²SCAN DFPT Γ-point phonons with their ground state (12 atoms, 36 k-points): 17 min on 16 vCPUs (Intel Xeon).", "pydefect, finite-size charge corrections, 11 runs: 2 to 3 s each on 4 vCPUs (AMD EPYC), summing to 31 s.", "Its runs, timed or not, include those on the perfect crystal, and the semilocal search for the defect's structures."]}}